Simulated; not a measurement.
{"formula": "SrNiCu2", "space_group": "R-3m", "property": "relaxed structure and formation energy", "method": {"name": "r²SCAN", "program": "dft", "known_error": "On alloys and other crystals with few anions or none in our tests, it missed measured formation enthalpies by 0.05 eV per atom and volumes by 1.5% on average. Its competing phases and elements may have used any of our builds. Put on one zero, their energies agreed within 0.13 meV per atom in nine of ten, but about one magnetic run in fifty ended in another state."}, "notes": ["A learned potential took the relaxation's first steps, and DFT finished it. No distortion of lower symmetry was looked for, except any that an order of spins or orbitals brings, so the crystal may be unstable against one.", "The hull is built from a list of measured and predicted phases of these elements, in the same method. Most of those were relaxed by a learned potential and then loosely by DFT, which in a few left the potential's cell as it was.", "In our tests the cohesive energies of 22 transition metals missed by 0.4 eV per atom on average, and a compound carries its elements' errors in proportion.", "The states at the Fermi level are averaged over about 0.1 eV.", "The formation energy is relative to fcc Sr (ferromagnetic in r²SCAN, unlike the real metal; the moments lower that metal by about 8 meV per Sr atom), ferromagnetic fcc Ni and fcc Cu."], "caution": "Some of these results are doubtful; see the notes after them.", "structure": {"cell": {"a": 4.117, "c": 15.572}, "sites": [["Sr", "3a", 0, 0, 0], ["Ni", "3b", 0, 0, 0.5], ["Cu", "6c", 0, 0, 0.1886]], "relaxed_in": "r²SCAN", "before_relaxation": {"source": "a calculated one from the Alexandria database", "space_group": "R-3m", "cell": {"a": 4.173, "c": 15.568}, "sites": [["Sr", "3a", 0, 0, 0], ["Ni", "3b", 0, 0, 0.5], ["Cu", "6c", 0, 0, 0.1903]]}}, "values": {"formation_energy_eV_per_atom": -0.034, "energy_above_hull_meV_per_atom": 19, "cohesive_energy_eV_per_atom": 3.59, "band_gap_eV": 0.0, "states_at_fermi_level_per_eV_per_atom": 0.46, "unenhanced_sommerfeld_coefficient_mJ_per_K2_per_mol_of_atoms": 1.1, "density_g_per_cm3": 5.96, "volume_Å3_per_atom": 19.05, "magnetic_order": "none", "dimensions_of_bonding": 3, "is_polar": false, "nearest_neighbours_Å": {"Ni–Cu": 2.4, "Sr–Cu": 2.94}, "neighbours": {"Sr": "8 Cu (2 at 2.94 and 6 at 3.28 Å) and 6 Ni at 3.52 Å", "Ni": "6 Cu at 2.40 Å and 6 Sr at 3.52 Å [distorted icosahedron]", "Cu": "3 Ni at 2.40 Å, 3 Cu at 2.47 Å and 4 Sr (1 at 2.94 and 3 at 3.28 Å)"}, "lowest_mixture_of_other_formulas": [{"formula": "Sr2Ni3", "space_group": "P-3m1", "share_of_atoms": 0.379, "formation_energy_eV_per_atom": -0.048, "structure_is_from": "OQMD"}, {"formula": "SrNiCu12", "space_group": "Fm-3c", "share_of_atoms": 0.318, "formation_energy_eV_per_atom": -0.049, "structure_is_by_analogy": true}, {"formula": "SrCu3", "space_group": "R-3m", "share_of_atoms": 0.303, "formation_energy_eV_per_atom": -0.062, "structure_is_from": "OQMD"}], "energy_above_that_mixture_meV_per_atom": 19}, "notes_on_the_results": {"notes": ["Another structure of this formula, one from Alexandria in space group R3m, lies 6 meV per atom below the crystal. That structure has a formation energy of −0.040 eV per atom and 19.1 Å³ per atom, and is listed with 4 atoms in its primitive cell. On its own mesh of k-points, that structure's gap is zero in r²SCAN.", "No lower state came from starting with parallel or opposed spins."]}, "run_times": {"relaxation_and_ground_state": ["The learned potential PET-OMat, first guess at the structure, which DFT may not use (4 atoms): 8 s on 4 vCPUs (AMD EPYC).", "r²SCAN single point, 7 runs: from 5 s (4 atoms, 500 k-points, light settings) to 18 s (8 atoms, 392 k-points, spin-polarised, light settings) on 4 vCPUs (AMD EPYC), summing to 56 s.", "r²SCAN single point, 2 runs (8 atoms, spin-polarised, light settings): 10 s (250 k-points) and 12 s (392 k-points) on 16 vCPUs (AMD EPYC).", "r²SCAN relaxation (4 atoms, 675 k-points, 5 steps): 11 s on 4 vCPUs (AMD EPYC).", "r²SCAN relaxation (4 atoms, 3,125 k-points, 4 steps): 15 s on 16 vCPUs (AMD EPYC).", "r²SCAN single point with band energies (4 atoms, 675 k-points, bands at 264 k-points): 12 s on 4 vCPUs (AMD EPYC).", "Together these used 16 vCPU-minutes."]}}